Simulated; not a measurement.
{"formula": "SrMnN2", "space_group": "P2_1/c", "property": "infrared spectrum", "method": {"name": "r²SCAN+U (U = 1.7 eV on Mn), from the harmonic vibrations at Γ and the Born charges, with those charges from Berry phases, and with the electronic permittivity in HSE06", "program": "dft", "known_error": "In our tests of r²SCAN on 200 measured infrared and Raman lines of 41 crystals, half of the frequencies were within 1.6% and nine in ten within 7%, soft ones worst, but no intensity was compared with a measurement; none of those tests was on a magnet or was in r²SCAN+U."}, "notes": ["By symmetry, the optical modes are 12Ag + 12Bg, seen in Raman spectra alone; and 11Au + 10Bu, seen in infrared spectra alone.", "Only a few kinds of bond are examined in naming a mode's motion, so it may also stretch others.", "The lines are at their harmonic, transverse frequencies. Stability away from Γ wasn't calculated. Intensities are areas, averaged over directions and for a mole of the formula as it's written. A relative one has the largest as 100, and is null where symmetry forbids the line. Brackets give the direction of the field that is absorbed. Only the main shares of the kinetic energy are given.", "The remaining notes are on the crystal's structure and ground state.", "r²SCAN can choose the wrong magnetic order, or give one to a crystal that really has none."], "caution": "Some of these results are doubtful; see the notes after them.", "structure": {"cell": {"a": 6.028, "b": 7.492, "c": 5.522, "beta": 112.24}, "sites": [["Sr", "4e", 0.1597, 0.081, 0.3262], ["Mn", "4e", 0.3835, 0.6407, 0.4317], ["N", "4e", 0.2875, 0.0915, 0.9218], ["N", "4e", 0.2475, 0.712, 0.0885]], "relaxed_in": "r²SCAN", "starting_structure": "a calculated one from the Materials Project"}, "values": {"infrared_active_lines": 21, "strongest_line_cm-1": 628, "its_intensity_km_per_mol": 913, "total_intensity_km_per_mol": 3865, "highest_polar_longitudinal_frequency_cm-1": 711, "lines": [{"frequency_cm-1": 89, "symmetry": "Au (∥ b)", "relative_intensity": 1, "raman_active": false, "kinetic_energy": "Sr 65%, N 17%, Mn 17%"}, {"frequency_cm-1": 91, "symmetry": "Ag", "relative_intensity": null, "raman_active": true, "kinetic_energy": "Sr 43%, Mn 32%, N 25%"}, {"frequency_cm-1": 102, "symmetry": "Au (∥ b)", "relative_intensity": 1, "raman_active": false, "kinetic_energy": "Sr 74%"}, {"frequency_cm-1": 108, "symmetry": "Bu (⊥ b)", "relative_intensity": 3, "raman_active": false, "kinetic_energy": "Sr 74%, N 18%"}, {"frequency_cm-1": 113, "symmetry": "Ag", "relative_intensity": null, "raman_active": true, "kinetic_energy": "Sr 91%"}, {"frequency_cm-1": 116, "symmetry": "Bg", "relative_intensity": null, "raman_active": true, "kinetic_energy": "Sr 82%"}, {"frequency_cm-1": 122, "symmetry": "Au (∥ b)", "relative_intensity": 8, "raman_active": false, "kinetic_energy": "Sr 47%, N 26%, Mn 26%"}, {"frequency_cm-1": 122, "symmetry": "Bg", "relative_intensity": null, "raman_active": true, "kinetic_energy": "Sr 84%"}, {"frequency_cm-1": 127, "symmetry": "Bu (⊥ b)", "relative_intensity": 9, "raman_active": false, "kinetic_energy": "Sr 46%, Mn 34%, N 20%"}, {"frequency_cm-1": 127, "symmetry": "Ag", "relative_intensity": null, "raman_active": true, "kinetic_energy": "Sr 65%, Mn 28%"}, {"frequency_cm-1": 142, "symmetry": "Bg", "relative_intensity": null, "raman_active": true, "kinetic_energy": "Sr 85%"}, {"frequency_cm-1": 150, "symmetry": "Bu (⊥ b)", "relative_intensity": 18, "raman_active": false, "kinetic_energy": "Sr 40%, Mn 35%, N 26%"}, {"frequency_cm-1": 152, "symmetry": "Ag", "relative_intensity": null, "raman_active": true, "kinetic_energy": "Sr 57%, Mn 23%, N 20%"}, {"frequency_cm-1": 176, "symmetry": "Au (∥ b)", "relative_intensity": 5, "raman_active": false, "kinetic_energy": "Mn 37%, Sr 36%, N 27%"}, {"frequency_cm-1": 179, "symmetry": "Ag", "relative_intensity": null, "raman_active": true, "kinetic_energy": "Mn 41%, Sr 31%, N 28%"}, {"frequency_cm-1": 188, "symmetry": "Bg", "relative_intensity": null, "raman_active": true, "kinetic_energy": "N 42%, Mn 35%, Sr 23%"}, {"frequency_cm-1": 195, "symmetry": "Au (∥ b)", "relative_intensity": 0, "raman_active": false, "kinetic_energy": "Mn 54%, Sr 25%, N 21%"}, {"frequency_cm-1": 204, "symmetry": "Bg", "relative_intensity": null, "raman_active": true, "kinetic_energy": "Mn 65%, Sr 18%, N 16%"}, {"frequency_cm-1": 219, "symmetry": "Bu (⊥ b)", "relative_intensity": 4, "raman_active": false, "kinetic_energy": "Mn 64%, Sr 19%, N 17%"}, {"frequency_cm-1": 233, "symmetry": "Ag", "relative_intensity": null, "raman_active": true, "kinetic_energy": "N 80%"}, {"frequency_cm-1": 267, "symmetry": "Bu (⊥ b)", "relative_intensity": 2, "raman_active": false, "kinetic_energy": "N 76%, Sr 18%"}, {"frequency_cm-1": 277, "symmetry": "Bg", "relative_intensity": null, "raman_active": true, "kinetic_energy": "N 74%, Mn 25%"}, {"frequency_cm-1": 283, "symmetry": "Ag", "relative_intensity": null, "raman_active": true, "kinetic_energy": "Mn 66%, N 31%"}, {"frequency_cm-1": 293, "symmetry": "Bg", "relative_intensity": null, "raman_active": true, "kinetic_energy": "Mn 58%, N 39%"}, {"frequency_cm-1": 314, "symmetry": "Au (∥ b)", "relative_intensity": 0, "raman_active": false, "kinetic_energy": "N 80%, Mn 20%"}, {"frequency_cm-1": 323, "symmetry": "Ag", "relative_intensity": null, "raman_active": true, "kinetic_energy": "N 75%, Mn 22%"}, {"frequency_cm-1": 350, "symmetry": "Bu (⊥ b)", "relative_intensity": 33, "raman_active": false, "kinetic_energy": "N 82%, Mn 16%"}, {"frequency_cm-1": 355, "symmetry": "Bg", "relative_intensity": null, "raman_active": true, "kinetic_energy": "Mn 50%, N 47%"}, {"frequency_cm-1": 367, "symmetry": "Au (∥ b)", "relative_intensity": 2, "raman_active": false, "kinetic_energy": "N 73%, Mn 27%"}, {"frequency_cm-1": 431, "symmetry": "Bg", "relative_intensity": null, "raman_active": true, "kinetic_energy": "N 92%", "motion": "stretches Mn–N"}, {"frequency_cm-1": 431, "symmetry": "Ag", "relative_intensity": null, "raman_active": true, "kinetic_energy": "N 88%", "motion": "stretches Mn–N"}, {"frequency_cm-1": 475, "symmetry": "Bu (⊥ b)", "relative_intensity": 10, "raman_active": false, "kinetic_energy": "N 84%, Mn 16%", "motion": "stretches Mn–N"}, {"frequency_cm-1": 477, "symmetry": "Au (∥ b)", "relative_intensity": 95, "raman_active": false, "kinetic_energy": "N 81%, Mn 19%", "motion": "stretches Mn–N"}, {"frequency_cm-1": 501, "symmetry": "Au (∥ b)", "relative_intensity": 25, "raman_active": false, "kinetic_energy": "N 77%, Mn 22%", "motion": "stretches Mn–N"}, {"frequency_cm-1": 513, "symmetry": "Bg", "relative_intensity": null, "raman_active": true, "kinetic_energy": "N 83%, Mn 17%"}, {"frequency_cm-1": 516, "symmetry": "Ag", "relative_intensity": null, "raman_active": true, "kinetic_energy": "N 63%, Mn 37%", "motion": "stretches Mn–N"}, {"frequency_cm-1": 558, "symmetry": "Bu (⊥ b)", "relative_intensity": 33, "raman_active": false, "kinetic_energy": "N 76%, Mn 24%", "motion": "stretches Mn–N"}, {"frequency_cm-1": 582, "symmetry": "Bg", "relative_intensity": null, "raman_active": true, "kinetic_energy": "N 96%", "motion": "stretches Mn–N"}, {"frequency_cm-1": 604, "symmetry": "Au (∥ b)", "relative_intensity": 12, "raman_active": false, "kinetic_energy": "N 85%", "motion": "stretches Mn–N"}, {"frequency_cm-1": 628, "symmetry": "Bu (⊥ b)", "relative_intensity": 100, "raman_active": false, "kinetic_energy": "N 85%, Mn 15%", "motion": "stretches Mn–N"}, {"frequency_cm-1": 643, "symmetry": "Ag", "relative_intensity": null, "raman_active": true, "kinetic_energy": "N 83%, Mn 17%", "motion": "stretches Mn–N"}, {"frequency_cm-1": 653, "symmetry": "Ag", "relative_intensity": null, "raman_active": true, "kinetic_energy": "N 96%", "motion": "stretches Mn–N"}, {"frequency_cm-1": 660, "symmetry": "Au (∥ b)", "relative_intensity": 51, "raman_active": false, "kinetic_energy": "N 83%, Mn 17%", "motion": "stretches Mn–N"}, {"frequency_cm-1": 674, "symmetry": "Bg", "relative_intensity": null, "raman_active": true, "kinetic_energy": "N 82%, Mn 18%", "motion": "stretches Mn–N"}, {"frequency_cm-1": 676, "symmetry": "Bu (⊥ b)", "relative_intensity": 12, "raman_active": false, "kinetic_energy": "N 83%, Mn 17%", "motion": "stretches Mn–N"}]}, "ground_state": {"method": "r²SCAN", "program": "dft", "energy_above_hull_meV_per_atom": 31, "magnetic_order": "antiferromagnetic"}, "notes_on_the_results": {"notes": ["In r²SCAN the gap is under 0.3 eV, so the crystal was relaxed again in r²SCAN+U, with a U of 1.7 eV on Mn. These results are for that crystal, and the structure that is given is the one from which it began. The new cell is 1.9% larger, and its gap on the k-mesh is 0.41 eV. In our tests HSE06's electronic permittivity was 5% below the measured one in MnO, and 7 to 25% below PBEsol+U's in four oxides.", "The second strongest line, at 477 cm⁻¹, is 95% as strong as the strongest, so a small error could make them change places.", "The Born charges, as means over directions and each element's atoms, are 2.63 for Sr, 2.00 for Mn and −2.32 for N. A line's dipole needn't follow from the mean Born charges, since their principal values run from 2.09 to 3.12 for Sr, from 0.60 to 4.08 for Mn and from −4.61 to −0.67 for N.", "The remaining notes are on the crystal's structure and ground state.", "Calculated moments can open a gap as narrow as this crystal's in one that is really a metal, as r²SCAN's do in TaSe₂, though a real gap may also be wider."]}, "run_times": {"this_property": ["r²SCAN+U single point, 9 runs (16 atoms, spin-polarised): from 11 s (24 k-points, light settings) to 26 s (40 k-points) on 4 vCPUs (AMD EPYC), summing to 3.0 min.", "r²SCAN+U single point, 2 runs (16 atoms, spin-polarised): 29 s (168 k-points) and 30 s (192 k-points) on 16 vCPUs (AMD EPYC).", "r²SCAN+U search for the lowest filling of the orbitals, 2 runs (16 atoms, 12 k-points, spin-polarised, light settings): 21 to 22 s each on 4 vCPUs (AMD EPYC).", "r²SCAN+U relaxation (16 atoms, 80 k-points, spin-polarised, 9 steps): 38 s on 16 vCPUs (AMD EPYC).", "r²SCAN+U single point with band energies, 2 runs (16 atoms, 168 k-points, spin-polarised): 22 s (bands at 21 k-points) and 57 s (bands at 173 k-points) on 16 vCPUs (AMD EPYC).", "r²SCAN+U finite-difference Γ-point phonons with their ground state (16 atoms, 168 k-points, spin-polarised): 14 min on 16 vCPUs (AMD EPYC).", "r²SCAN+U single point with Berry-phase polarisation, 25 runs (16 atoms, 210 k-points, spin-polarised): 33 to 53 s each on 16 vCPUs, summing to 17 min.", "HSE06 single point (16 atoms, 40 k-points, spin-polarised): 4.7 min on 16 vCPUs (AMD EPYC).", "HSE06 DFPT permittivity and Born charges with their ground state (16 atoms, 40 k-points, further k-points of its own for the field's response, spin-polarised): 8.2 min on 32 vCPUs (AMD EPYC).", "Together these used 15 vCPU-hours."]}}